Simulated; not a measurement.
{"material": "amorphous Ga₀.₈Hf₀.₂O₁.₆ on 4H-SiC", "family": "amorphous insulators on GaN and silicon carbide", "design": {"channel": "4H-SiC", "host": "Ga", "guest": "Hf", "share": 0.2, "nitrogen": 0}, "what": "one periodic stack of amorphous Ga₀.₈Hf₀.₂O₁.₆ and 4H-SiC(0001), with two interfaces", "formula": "Ga32Hf8C120H24O76Si120", "method": "Quenched from the melt with the learned potential PET-MAD, and partly relaxed in r²SCAN with the channel's inner planes held. The barriers use this stack's line-up, HSE06 edges for the channel, and dielectric-dependent PBE0 edges for the vibrating glass. The channel is two mirrored halves, whose backs are capped with hydrogen and face each other across a gap.", "check_against_measurements": {"summary": "Barriers for holes were compared with 18 photoemission values from three groups, mostly of simple oxides on GaN. A change of insulator within one group's values was 0.63 eV off, against 1.03 eV for predicting no change, but among the metal oxides alone it was hardly better than predicting no change. Barriers for electrons failed the same check (1.6 eV off, no better than no change), and oxynitrides, the interface's own dipole and the other properties are unchecked.", "properties": {"barrier for holes": {"bar": "missed, with an error in a change of 0.63 eV, where 0.5 was allowed and predicting no change gives 1.03", "least_change_taken_as_resolved": "0.65 eV"}}, "failed": {"barrier for electrons": "an error in a change of 1.63 eV, against a bar of 0.50 and 1.60 for predicting no change"}}, "known_limit": "Against 12 measured cases on GaN and SiC, ten of this method's conduction edges were within about 0.8 eV, as often high as low. MgO's was about 3 eV too low, and that of an oxide of Al and Ti 1.5 eV too high. So a change in the barrier for electrons between insulators was no better than predicting none.", "caveats": ["By our own rule, a cell is partly crystallised if its cations' strongest Bragg peak is over half a perfect crystal's. Glassy ones have 0.15 to 0.4 of it, and some lie between.", "The hybrid's gaps of these glasses can miss those of real films by about 2 eV either way. Silica's is 9.9 eV against a measured 8.9 (Afanas'ev and Stesmans, 2000), and MgO's barriers on GaN are 2.3 eV for holes and 0.1 for electrons, against a measured 1.2 and 2.8 (Supardan and colleagues, 2019)."], "quench_ps": 13.8, "partly_crystallised": false, "strongest_bragg_peak_of_the_cations": 0.218, "barriers_ev": {"electrons": 0.002, "holes": 1.936}, "r2scan_gap_at_one_k_point_ev": 2.654, "largest_force_left_ev_angstrom": 0.045, "structure_from_learned_potential": {"lattice_angstrom": [[9.228, 5.328, 0.0], [-9.228, 5.328, 0.0], [0.0, 0.0, 45.268]], "sites_fractional": [["Si", 0.0, 0.5027, 0.6044], ["Si", 0.1666, 0.8386, 0.6055], ["Si", 0.996, 0.0005, 0.6057], ["Si", 0.165, 0.3395, 0.6071], ["Si", 0.3298, 0.6678, 0.6045], ["Si", 0.3333, 0.1676, 0.6052], ["Si", 0.502, 0.5025, 0.6064], ["Si", 0.6651, 0.8367, 0.6052], ["Si", 0.5, 0.0063, 0.603], ["Si", 0.6668, 0.3356, 0.6049], ["Si", 0.8304, 0.6728, 0.6072], ["Si", 0.835, 0.1715, 0.6057], ["C", 0.1655, 0.6699, 0.5913], ["C", 0.3327, 0.003, 0.5903], ["C", 0.165, 0.1701, 0.5933], ["C", 0.3331, 0.5017, 0.5926], ["C", 0.4975, 0.8354, 0.5914], ["C", 0.4998, 0.3348, 0.5916], ["C", 0.6655, 0.6702, 0.5916], ["C", 0.8321, 0.0029, 0.5917], ["C", 0.669, 0.171, 0.5909], ["C", 0.8324, 0.5051, 0.5925], ["C", 0.9975, 0.8355, 0.592], ["C", 0.0006, 0.3364, 0.5909], ["Si", 0.1665, 0.6673, 0.5497], ["Si", 0.333, 0.0005, 0.5493], ["Si", 0.1662, 0.1674, 0.5505], ["Si", 0.333, 0.4998, 0.5502], ["Si", 0.4994, 0.8333, 0.5496], ["Si", 0.5, 0.3335, 0.5499], ["Si", 0.6667, 0.6672, 0.5501], ["Si", 0.8332, 0.0004, 0.5499], ["Si", 0.6674, 0.1677, 0.5495], ["Si", 0.833, 0.5012, 0.5502], ["Si", 0.999, 0.8335, 0.5501], ["Si", 0.0003, 0.3336, 0.5497], ["C", 0.1667, 0.5, 0.536], ["C", 0.3333, 0.8333, 0.536], ["C", 0.1667, 1.0, 0.536], ["C", 0.3333, 0.3333, 0.536], ["C", 0.5, 0.6667, 0.536], ["C", 0.5, 0.1667, 0.536], ["C", 0.6667, 0.5, 0.536], ["C", 0.8333, 0.8333, 0.536], ["C", 0.6667, 1.0, 0.536], ["C", 0.8333, 0.3333, 0.536], ["C", 0.0, 0.6667, 0.536], ["C", 0.0, 0.1667, 0.536], ["Si", 0.1667, 0.5, 0.4941], ["Si", 0.3333, 0.8333, 0.4941], ["Si", 0.1667, 1.0, 0.4941], ["Si", 0.3333, 0.3333, 0.4941], ["Si", 0.5, 0.6667, 0.4941], ["Si", 0.5, 0.1667, 0.4941], ["Si", 0.6667, 0.5, 0.4941], ["Si", 0.8333, 0.8333, 0.4941], ["Si", 0.6667, 1.0, 0.4941], ["Si", 0.8333, 0.3333, 0.4941], ["Si", 0.0, 0.6667, 0.4941], ["Si", 0.0, 0.1667, 0.4941], ["C", 0.1667, 0.6667, 0.4802], ["C", 0.3333, 0.0, 0.4802], ["C", 0.1667, 0.1667, 0.4802], ["C", 0.3333, 0.5, 0.4802], ["C", 0.5, 0.8333, 0.4802], ["C", 0.5, 0.3333, 0.4802], ["C", 0.6667, 0.6667, 0.4802], ["C", 0.8333, 0.0, 0.4802], ["C", 0.6667, 0.1667, 0.4802], ["C", 0.8333, 0.5, 0.4802], ["C", 0.0, 0.8333, 0.4802], ["C", 0.0, 0.3333, 0.4802], ["Si", 0.1667, 0.6667, 0.4385], ["Si", 0.3333, 0.0, 0.4385], ["Si", 0.1667, 0.1667, 0.4385], ["Si", 0.3333, 0.5, 0.4385], ["Si", 0.5, 0.8333, 0.4385], ["Si", 0.5, 0.3333, 0.4385], ["Si", 0.6667, 0.6667, 0.4385], ["Si", 0.8333, 0.0, 0.4385], ["Si", 0.6667, 0.1667, 0.4385], ["Si", 0.8333, 0.5, 0.4385], ["Si", 0.0, 0.8333, 0.4385], ["Si", 0.0, 0.3333, 0.4385], ["C", 1.0, 0.5, 0.4247], ["C", 0.1667, 0.8333, 0.4247], ["C", 0.0, 0.0, 0.4247], ["C", 0.1667, 0.3333, 0.4247], ["C", 0.3333, 0.6667, 0.4247], ["C", 0.3333, 0.1667, 0.4247], ["C", 0.5, 0.5, 0.4247], ["C", 0.6667, 0.8333, 0.4247], ["C", 0.5, 1.0, 0.4247], ["C", 0.6667, 0.3333, 0.4247], ["C", 0.8333, 0.6667, 0.4247], ["C", 0.8333, 0.1667, 0.4247], ["Si", 1.0, 0.5, 0.3829], ["Si", 0.1667, 0.8333, 0.3829], ["Si", 0.0, 0.0, 0.3829], ["Si", 0.1667, 0.3333, 0.3829], ["Si", 0.3333, 0.6667, 0.3829], ["Si", 0.3333, 0.1667, 0.3829], ["Si", 0.5, 0.5, 0.3829], ["Si", 0.6667, 0.8333, 0.3829], ["Si", 0.5, 1.0, 0.3829], ["Si", 0.6667, 0.3333, 0.3829], ["Si", 0.8333, 0.6667, 0.3829], ["Si", 0.8333, 0.1667, 0.3829], ["C", 0.1667, 0.6667, 0.369], ["C", 0.3333, 0.0, 0.369], ["C", 0.1667, 0.1667, 0.369], ["C", 0.3333, 0.5, 0.369], ["C", 0.5, 0.8333, 0.369], ["C", 0.5, 0.3333, 0.369], ["C", 0.6667, 0.6667, 0.369], ["C", 0.8333, 0.0, 0.369], ["C", 0.6667, 0.1667, 0.369], ["C", 0.8333, 0.5, 0.369], ["C", 0.0, 0.8333, 0.369], ["C", 0.0, 0.3333, 0.369], ["H", 0.1667, 0.6667, 0.3453], ["H", 0.3333, 0.0, 0.3453], ["H", 0.1667, 0.1667, 0.3453], ["H", 0.3333, 0.5, 0.3453], ["H", 0.5, 0.8333, 0.3453], ["H", 0.5, 0.3333, 0.3453], ["H", 0.6667, 0.6667, 0.3453], ["H", 0.8333, 0.0, 0.3453], ["H", 0.6667, 0.1667, 0.3453], ["H", 0.8333, 0.5, 0.3453], ["H", 0.0, 0.8333, 0.3453], ["H", 0.0, 0.3333, 0.3453], ["Si", 0.9986, 0.5008, 0.0005], ["Si", 0.165, 0.8325, 0.0014], ["Si", 0.0037, 0.0043, 0.9993], ["Si", 0.1663, 0.3343, 0.9989], ["Si", 0.3357, 0.6666, 0.0013], ["Si", 0.338, 0.1703, 0.998], ["Si", 0.5018, 0.5035, 0.9991], ["Si", 0.6696, 0.8388, 0.0007], ["Si", 0.4963, 0.0012, 0.0018], ["Si", 0.6666, 0.3343, 0.0], ["Si", 0.8339, 0.6681, 0.9993], ["Si", 0.8329, 0.168, 0.0008], ["C", 0.1678, 0.6665, 0.014], ["C", 0.3305, 0.0009, 0.0143], ["C", 0.1703, 0.1699, 0.0127], ["C", 0.3334, 0.5, 0.0135], ["C", 0.5008, 0.8352, 0.0144], ["C", 0.5012, 0.337, 0.0134], ["C", 0.6683, 0.6705, 0.0132], ["C", 0.8356, 0.0029, 0.0137], ["C", 0.6658, 0.1664, 0.0141], ["C", 0.8333, 0.5017, 0.0138], ["C", 0.0, 0.835, 0.0135], ["C", 0.9995, 0.3342, 0.0138], ["Si", 0.1669, 0.6664, 0.0559], ["Si", 0.3325, 0.0005, 0.0558], ["Si", 0.1678, 0.1674, 0.0549], ["Si", 0.3332, 0.4995, 0.0555], ["Si", 0.5002, 0.8336, 0.0561], ["Si", 0.4999, 0.3341, 0.0551], ["Si", 0.667, 0.6671, 0.0553], ["Si", 0.8338, 0.0005, 0.0557], ["Si", 0.6666, 0.1667, 0.0559], ["Si", 0.8331, 0.5003, 0.0555], ["Si", 1.0, 0.8338, 0.0555], ["Si", 0.9999, 0.3334, 0.0556], ["C", 0.1667, 0.5, 0.0694], ["C", 0.3333, 0.8333, 0.0694], ["C", 0.1667, 1.0, 0.0694], ["C", 0.3333, 0.3333, 0.0694], ["C", 0.5, 0.6667, 0.0694], ["C", 0.5, 0.1667, 0.0694], ["C", 0.6667, 0.5, 0.0694], ["C", 0.8333, 0.8333, 0.0694], ["C", 0.6667, 1.0, 0.0694], ["C", 0.8333, 0.3333, 0.0694], ["C", 0.0, 0.6667, 0.0694], ["C", 0.0, 0.1667, 0.0694], ["Si", 0.1667, 0.5, 0.1112], ["Si", 0.3333, 0.8333, 0.1112], ["Si", 0.1667, 1.0, 0.1112], ["Si", 0.3333, 0.3333, 0.1112], ["Si", 0.5, 0.6667, 0.1112], ["Si", 0.5, 0.1667, 0.1112], ["Si", 0.6667, 0.5, 0.1112], ["Si", 0.8333, 0.8333, 0.1112], ["Si", 0.6667, 1.0, 0.1112], ["Si", 0.8333, 0.3333, 0.1112], ["Si", 0.0, 0.6667, 0.1112], ["Si", 0.0, 0.1667, 0.1112], ["C", 0.1667, 0.6667, 0.1252], ["C", 0.3333, 0.0, 0.1252], ["C", 0.1667, 0.1667, 0.1252], ["C", 0.3333, 0.5, 0.1252], ["C", 0.5, 0.8333, 0.1252], ["C", 0.5, 0.3333, 0.1252], ["C", 0.6667, 0.6667, 0.1252], ["C", 0.8333, 0.0, 0.1252], ["C", 0.6667, 0.1667, 0.1252], ["C", 0.8333, 0.5, 0.1252], ["C", 0.0, 0.8333, 0.1252], ["C", 0.0, 0.3333, 0.1252], ["Si", 0.1667, 0.6667, 0.1669], ["Si", 0.3333, 0.0, 0.1669], ["Si", 0.1667, 0.1667, 0.1669], ["Si", 0.3333, 0.5, 0.1669], ["Si", 0.5, 0.8333, 0.1669], ["Si", 0.5, 0.3333, 0.1669], ["Si", 0.6667, 0.6667, 0.1669], ["Si", 0.8333, 0.0, 0.1669], ["Si", 0.6667, 0.1667, 0.1669], ["Si", 0.8333, 0.5, 0.1669], ["Si", 0.0, 0.8333, 0.1669], ["Si", 0.0, 0.3333, 0.1669], ["C", 1.0, 0.5, 0.1807], ["C", 0.1667, 0.8333, 0.1807], ["C", 0.0, 0.0, 0.1807], ["C", 0.1667, 0.3333, 0.1807], ["C", 0.3333, 0.6667, 0.1807], ["C", 0.3333, 0.1667, 0.1807], ["C", 0.5, 0.5, 0.1807], ["C", 0.6667, 0.8333, 0.1807], ["C", 0.5, 1.0, 0.1807], ["C", 0.6667, 0.3333, 0.1807], ["C", 0.8333, 0.6667, 0.1807], ["C", 0.8333, 0.1667, 0.1807], ["Si", 1.0, 0.5, 0.2225], ["Si", 0.1667, 0.8333, 0.2225], ["Si", 0.0, 0.0, 0.2225], ["Si", 0.1667, 0.3333, 0.2225], ["Si", 0.3333, 0.6667, 0.2225], ["Si", 0.3333, 0.1667, 0.2225], ["Si", 0.5, 0.5, 0.2225], ["Si", 0.6667, 0.8333, 0.2225], ["Si", 0.5, 1.0, 0.2225], ["Si", 0.6667, 0.3333, 0.2225], ["Si", 0.8333, 0.6667, 0.2225], ["Si", 0.8333, 0.1667, 0.2225], ["C", 0.1667, 0.6667, 0.2364], ["C", 0.3333, 0.0, 0.2364], ["C", 0.1667, 0.1667, 0.2364], ["C", 0.3333, 0.5, 0.2364], ["C", 0.5, 0.8333, 0.2364], ["C", 0.5, 0.3333, 0.2364], ["C", 0.6667, 0.6667, 0.2364], ["C", 0.8333, 0.0, 0.2364], ["C", 0.6667, 0.1667, 0.2364], ["C", 0.8333, 0.5, 0.2364], ["C", 0.0, 0.8333, 0.2364], ["C", 0.0, 0.3333, 0.2364], ["H", 0.1667, 0.6667, 0.2601], ["H", 0.3333, 0.0, 0.2601], ["H", 0.1667, 0.1667, 0.2601], ["H", 0.3333, 0.5, 0.2601], ["H", 0.5, 0.8333, 0.2601], ["H", 0.5, 0.3333, 0.2601], ["H", 0.6667, 0.6667, 0.2601], ["H", 0.8333, 0.0, 0.2601], ["H", 0.6667, 0.1667, 0.2601], ["H", 0.8333, 0.5, 0.2601], ["H", 0.0, 0.8333, 0.2601], ["H", 0.0, 0.3333, 0.2601], ["Ga", 0.33, 0.8292, 0.9478], ["O", 0.5464, 0.7438, 0.9077], ["O", 0.7862, 0.459, 0.8594], ["O", 0.5085, 0.4986, 0.6418], ["Ga", 0.333, 0.0334, 0.7704], ["Ga", 0.6192, 0.3203, 0.723], ["O", 0.9274, 0.6944, 0.8149], ["O", 0.4798, 0.9962, 0.9652], ["Hf", 0.8019, 0.1498, 0.7217], ["O", 0.3374, 0.1565, 0.6413], ["O", 0.1362, 0.1696, 0.8959], ["O", 0.2748, 0.8699, 0.7397], ["O", 0.6604, 0.1948, 0.6913], ["O", 0.1572, 0.1526, 0.6861], ["Ga", 0.6075, 0.3752, 0.8783], ["O", 0.1539, 0.3372, 0.9628], ["O", 0.1287, 0.5773, 0.7565], ["O", 0.9312, 0.1416, 0.7513], ["O", 0.9866, 0.9995, 0.6427], ["Ga", 0.3201, 0.209, 0.8876], ["O", 0.6263, 0.4431, 0.8063], ["O", 0.9973, 0.4996, 0.9639], ["O", 0.4936, 0.332, 0.6892], ["O", 0.1753, 0.6387, 0.8232], ["Hf", 0.2551, 0.5933, 0.7896], ["O", 0.458, 0.8187, 0.6945], ["O", 0.1732, 0.9027, 0.8551], ["Ga", 0.129, 0.78, 0.8253], ["O", 0.1698, 0.8498, 0.6406], ["Ga", 0.8154, 0.497, 0.8194], ["Ga", 0.2489, 0.31, 0.7759], ["O", 0.4789, 0.3485, 0.9088], ["O", 0.3569, 0.0192, 0.6867], ["O", 0.3353, 0.5081, 0.6928], ["O", 0.6177, 0.9815, 0.7371], ["O", 0.5038, 0.5193, 0.9632], ["Ga", 0.1946, 0.5325, 0.6703], ["O", 0.8009, 0.3307, 0.7376], ["O", 0.0507, 0.867, 0.9159], ["O", 0.352, 0.6799, 0.9639], ["O", 0.4758, 0.1403, 0.7406], ["O", 0.8391, 0.6698, 0.9634], ["Hf", 0.5214, 0.1893, 0.934], ["Ga", 0.6471, 0.5269, 0.6697], ["Ga", 0.4967, 0.8495, 0.6559], ["O", 0.2247, 0.269, 0.7362], ["O", 0.6964, 0.3124, 0.9056], ["Ga", 0.4731, 0.2538, 0.814], ["O", 0.8161, 0.6798, 0.6436], ["O", 0.0027, 0.6133, 0.9068], ["O", 0.6706, 0.6937, 0.6904], ["O", 0.0224, 0.845, 0.6895], ["O", 0.513, 0.6821, 0.7467], ["O", 0.9266, 0.1983, 0.8469], ["Ga", 0.7312, 0.0097, 0.9375], ["O", 0.4445, 0.798, 0.792], ["Ga", 0.5312, 0.9615, 0.8174], ["Ga", 0.0335, 0.0214, 0.9251], ["Ga", 0.4988, 0.8726, 0.892], ["O", 0.0517, 0.9408, 0.7436], ["Hf", 0.5898, 0.5674, 0.7737], ["O", 0.3906, 0.4958, 0.7895], ["O", 0.6693, 0.3292, 0.6417], ["O", 0.7725, 0.4893, 0.6922], ["O", 0.5858, 0.4517, 0.7421], ["O", 0.657, 0.8453, 0.6415], ["O", 0.9986, 0.0085, 0.9639], ["O", 0.4444, 0.2749, 0.8536], ["O", 0.3309, 0.6745, 0.6417], ["Ga", 0.2005, 0.8782, 0.8923], ["Ga", 0.9971, 0.1696, 0.6647], ["O", 0.6606, 0.3168, 0.9647], ["Ga", 0.9303, 0.4787, 0.7622], ["Ga", 0.5029, 0.6781, 0.7071], ["Ga", 0.5016, 0.1742, 0.665], ["O", 0.1707, 0.8939, 0.7916], ["O", 0.0035, 0.4977, 0.6404], ["Ga", 0.0489, 0.0915, 0.7256], ["O", 0.838, 0.1724, 0.9634], ["O", 0.5044, 0.9253, 0.8553], ["Ga", 0.9853, 0.698, 0.9396], ["O", 0.871, 0.0291, 0.9108], ["O", 0.1198, 0.3543, 0.7929], ["Hf", 0.858, 0.3856, 0.6725], ["O", 0.3572, 0.1689, 0.9626], ["O", 0.7402, 0.7806, 0.7783], ["O", 0.1626, 0.8134, 0.9643], ["O", 0.9664, 0.2938, 0.6918], ["Ga", 0.0035, 0.3464, 0.9465], ["O", 0.3218, 0.1977, 0.7882], ["O", 0.873, 0.388, 0.7984], ["Ga", 0.8519, 0.8389, 0.6739], ["Ga", 0.6165, 0.8648, 0.7687], ["Hf", 0.9224, 0.1748, 0.8036], ["Ga", 0.5137, 0.6686, 0.9435], ["Ga", 0.3209, 0.326, 0.6995], ["O", 0.7073, 0.0224, 0.7976], ["Ga", 0.9706, 0.1823, 0.8836], ["O", 0.8477, 0.1843, 0.6417], ["O", 0.5074, 0.0129, 0.6396], ["O", 0.8783, 0.0163, 0.6953], ["Hf", 0.0796, 0.7413, 0.7216], ["O", 0.9776, 0.3346, 0.906], ["O", 0.9244, 0.6494, 0.7522], ["Ga", 0.1863, 0.9901, 0.6675], ["O", 0.1549, 0.3485, 0.644], ["O", 0.3075, 0.7988, 0.9085], ["O", 0.9889, 0.0342, 0.8021], ["O", 0.3451, 0.0658, 0.9045], ["Ga", 0.8832, 0.4362, 0.8936], ["O", 0.5987, 0.0351, 0.9171], ["O", 0.0855, 0.5902, 0.6932], ["Ga", 0.4456, 0.9733, 0.7183], ["O", 0.6643, 0.8473, 0.9635], ["O", 0.4739, 0.0872, 0.8031], ["Hf", 0.963, 0.8577, 0.7829]]}, "structure_after_r2scan": {"lattice_angstrom": [[9.228, 5.328, 0.0], [-9.228, 5.328, 0.0], [0.0, 0.0, 45.268]], "sites_fractional": [["Si", 0.9991, 0.4993, 0.6044], ["Si", 0.1665, 0.8349, 0.6053], ["Si", 0.9962, 0.9973, 0.6052], ["Si", 0.1651, 0.3361, 0.6067], ["Si", 0.329, 0.6637, 0.6045], ["Si", 0.3337, 0.1645, 0.6053], ["Si", 0.5023, 0.4991, 0.6066], ["Si", 0.6659, 0.8335, 0.6051], ["Si", 0.4997, 0.0023, 0.6031], ["Si", 0.6665, 0.3322, 0.605], ["Si", 0.8307, 0.6691, 0.6067], ["Si", 0.8348, 0.1683, 0.6056], ["C", 0.1651, 0.6666, 0.5914], ["C", 0.3329, 0.0001, 0.5903], ["C", 0.1654, 0.1673, 0.5933], ["C", 0.3335, 0.4988, 0.5926], ["C", 0.4974, 0.832, 0.5916], ["C", 0.4996, 0.332, 0.5917], ["C", 0.6655, 0.6672, 0.5916], ["C", 0.8321, 0.0003, 0.5916], ["C", 0.6684, 0.1677, 0.5911], ["C", 0.832, 0.5017, 0.5924], ["C", 0.998, 0.8328, 0.5918], ["C", 0.0004, 0.3336, 0.5909], ["Si", 0.1664, 0.6667, 0.5497], ["Si", 0.3332, 0.0001, 0.5494], ["Si", 0.1663, 0.167, 0.5504], ["Si", 0.3332, 0.4993, 0.5503], ["Si", 0.4993, 0.8326, 0.5496], ["Si", 0.5, 0.3329, 0.55], ["Si", 0.6666, 0.6667, 0.5501], ["Si", 0.8332, 1.0, 0.5499], ["Si", 0.6673, 0.1672, 0.5496], ["Si", 0.8328, 0.5006, 0.5502], ["Si", 0.9991, 0.8329, 0.55], ["Si", 0.0002, 0.3331, 0.5497], ["C", 0.1667, 0.5, 0.536], ["C", 0.3333, 0.8333, 0.536], ["C", 0.1667, 1.0, 0.536], ["C", 0.3333, 0.3333, 0.536], ["C", 0.5, 0.6667, 0.536], ["C", 0.5, 0.1667, 0.536], ["C", 0.6667, 0.5, 0.536], ["C", 0.8333, 0.8333, 0.536], ["C", 0.6667, 1.0, 0.536], ["C", 0.8333, 0.3333, 0.536], ["C", 0.0, 0.6667, 0.536], ["C", 0.0, 0.1667, 0.536], ["Si", 0.1667, 0.5, 0.4941], ["Si", 0.3333, 0.8333, 0.4941], ["Si", 0.1667, 1.0, 0.4941], ["Si", 0.3333, 0.3333, 0.4941], ["Si", 0.5, 0.6667, 0.4941], ["Si", 0.5, 0.1667, 0.4941], ["Si", 0.6667, 0.5, 0.4941], ["Si", 0.8333, 0.8333, 0.4941], ["Si", 0.6667, 1.0, 0.4941], ["Si", 0.8333, 0.3333, 0.4941], ["Si", 0.0, 0.6667, 0.4941], ["Si", 0.0, 0.1667, 0.4941], ["C", 0.1667, 0.6667, 0.4802], ["C", 0.3333, 0.0, 0.4802], ["C", 0.1667, 0.1667, 0.4802], ["C", 0.3333, 0.5, 0.4802], ["C", 0.5, 0.8333, 0.4802], ["C", 0.5, 0.3333, 0.4802], ["C", 0.6667, 0.6667, 0.4802], ["C", 0.8333, 0.0, 0.4802], ["C", 0.6667, 0.1667, 0.4802], ["C", 0.8333, 0.5, 0.4802], ["C", 0.0, 0.8333, 0.4802], ["C", 0.0, 0.3333, 0.4802], ["Si", 0.1667, 0.6667, 0.4385], ["Si", 0.3333, 0.0, 0.4385], ["Si", 0.1667, 0.1667, 0.4385], ["Si", 0.3333, 0.5, 0.4385], ["Si", 0.5, 0.8333, 0.4385], ["Si", 0.5, 0.3333, 0.4385], ["Si", 0.6667, 0.6667, 0.4385], ["Si", 0.8333, 0.0, 0.4385], ["Si", 0.6667, 0.1667, 0.4385], ["Si", 0.8333, 0.5, 0.4385], ["Si", 0.0, 0.8333, 0.4385], ["Si", 0.0, 0.3333, 0.4385], ["C", 1.0, 0.5, 0.4247], ["C", 0.1667, 0.8333, 0.4247], ["C", 0.0, 0.0, 0.4247], ["C", 0.1667, 0.3333, 0.4247], ["C", 0.3333, 0.6667, 0.4247], ["C", 0.3333, 0.1667, 0.4247], ["C", 0.5, 0.5, 0.4247], ["C", 0.6667, 0.8333, 0.4247], ["C", 0.5, 1.0, 0.4247], ["C", 0.6667, 0.3333, 0.4247], ["C", 0.8333, 0.6667, 0.4247], ["C", 0.8333, 0.1667, 0.4247], ["Si", 1.0, 0.5, 0.3829], ["Si", 0.1667, 0.8333, 0.3829], ["Si", 0.0, 0.0, 0.3829], ["Si", 0.1667, 0.3333, 0.3829], ["Si", 0.3333, 0.6667, 0.3829], ["Si", 0.3333, 0.1667, 0.3829], ["Si", 0.5, 0.5, 0.3829], ["Si", 0.6667, 0.8333, 0.3829], ["Si", 0.5, 1.0, 0.3829], ["Si", 0.6667, 0.3333, 0.3829], ["Si", 0.8333, 0.6667, 0.3829], ["Si", 0.8333, 0.1667, 0.3829], ["C", 0.1667, 0.6667, 0.369], ["C", 0.3333, 0.0, 0.369], ["C", 0.1667, 0.1667, 0.369], ["C", 0.3333, 0.5, 0.369], ["C", 0.5, 0.8333, 0.369], ["C", 0.5, 0.3333, 0.369], ["C", 0.6667, 0.6667, 0.369], ["C", 0.8333, 0.0, 0.369], ["C", 0.6667, 0.1667, 0.369], ["C", 0.8333, 0.5, 0.369], ["C", 0.0, 0.8333, 0.369], ["C", 0.0, 0.3333, 0.369], ["H", 0.1667, 0.6667, 0.3453], ["H", 0.3333, 0.0, 0.3453], ["H", 0.1667, 0.1667, 0.3453], ["H", 0.3333, 0.5, 0.3453], ["H", 0.5, 0.8333, 0.3453], ["H", 0.5, 0.3333, 0.3453], ["H", 0.6667, 0.6667, 0.3453], ["H", 0.8333, 0.0, 0.3453], ["H", 0.6667, 0.1667, 0.3453], ["H", 0.8333, 0.5, 0.3453], ["H", 0.0, 0.8333, 0.3453], ["H", 0.0, 0.3333, 0.3453], ["Si", 0.9986, 0.4986, 0.0005], ["Si", 0.1655, 0.8301, 0.0012], ["Si", 0.0039, 0.0018, 0.9991], ["Si", 0.1669, 0.3327, 0.999], ["Si", 0.3361, 0.6644, 0.0014], ["Si", 0.3377, 0.1679, 0.9981], ["Si", 0.5017, 0.5005, 0.9994], ["Si", 0.6694, 0.8361, 0.0007], ["Si", 0.4963, 0.9989, 0.002], ["Si", 0.6662, 0.3319, 0.9999], ["Si", 0.834, 0.6658, 0.9992], ["Si", 0.833, 0.1658, 0.0007], ["C", 0.1677, 0.6642, 0.0141], ["C", 0.3305, 0.9987, 0.0144], ["C", 0.1701, 0.168, 0.0127], ["C", 0.3336, 0.498, 0.0137], ["C", 0.5011, 0.8335, 0.0144], ["C", 0.5013, 0.3346, 0.0135], ["C", 0.6685, 0.6684, 0.0133], ["C", 0.8358, 0.0009, 0.0136], ["C", 0.6661, 0.1644, 0.014], ["C", 0.8331, 0.4994, 0.0138], ["C", 0.0004, 0.8331, 0.0134], ["C", 0.9994, 0.3322, 0.0137], ["Si", 0.1668, 0.6659, 0.0558], ["Si", 0.3322, 1.0, 0.0558], ["Si", 0.1678, 0.1671, 0.0549], ["Si", 0.3331, 0.4991, 0.0555], ["Si", 0.5002, 0.8333, 0.056], ["Si", 0.4999, 0.3337, 0.0552], ["Si", 0.6671, 0.6668, 0.0553], ["Si", 0.8338, 0.0001, 0.0555], ["Si", 0.6666, 0.1662, 0.0557], ["Si", 0.8329, 0.4998, 0.0554], ["Si", 0.0001, 0.8335, 0.0553], ["Si", 0.9997, 0.333, 0.0556], ["C", 0.1667, 0.5, 0.0694], ["C", 0.3333, 0.8333, 0.0694], ["C", 0.1667, 1.0, 0.0694], ["C", 0.3333, 0.3333, 0.0694], ["C", 0.5, 0.6667, 0.0694], ["C", 0.5, 0.1667, 0.0694], ["C", 0.6667, 0.5, 0.0694], ["C", 0.8333, 0.8333, 0.0694], ["C", 0.6667, 1.0, 0.0694], ["C", 0.8333, 0.3333, 0.0694], ["C", 0.0, 0.6667, 0.0694], ["C", 0.0, 0.1667, 0.0694], ["Si", 0.1667, 0.5, 0.1112], ["Si", 0.3333, 0.8333, 0.1112], ["Si", 0.1667, 1.0, 0.1112], ["Si", 0.3333, 0.3333, 0.1112], ["Si", 0.5, 0.6667, 0.1112], ["Si", 0.5, 0.1667, 0.1112], ["Si", 0.6667, 0.5, 0.1112], ["Si", 0.8333, 0.8333, 0.1112], ["Si", 0.6667, 1.0, 0.1112], ["Si", 0.8333, 0.3333, 0.1112], ["Si", 0.0, 0.6667, 0.1112], ["Si", 0.0, 0.1667, 0.1112], ["C", 0.1667, 0.6667, 0.1252], ["C", 0.3333, 0.0, 0.1252], ["C", 0.1667, 0.1667, 0.1252], ["C", 0.3333, 0.5, 0.1252], ["C", 0.5, 0.8333, 0.1252], ["C", 0.5, 0.3333, 0.1252], ["C", 0.6667, 0.6667, 0.1252], ["C", 0.8333, 0.0, 0.1252], ["C", 0.6667, 0.1667, 0.1252], ["C", 0.8333, 0.5, 0.1252], ["C", 0.0, 0.8333, 0.1252], ["C", 0.0, 0.3333, 0.1252], ["Si", 0.1667, 0.6667, 0.1669], ["Si", 0.3333, 0.0, 0.1669], ["Si", 0.1667, 0.1667, 0.1669], ["Si", 0.3333, 0.5, 0.1669], ["Si", 0.5, 0.8333, 0.1669], ["Si", 0.5, 0.3333, 0.1669], ["Si", 0.6667, 0.6667, 0.1669], ["Si", 0.8333, 0.0, 0.1669], ["Si", 0.6667, 0.1667, 0.1669], ["Si", 0.8333, 0.5, 0.1669], ["Si", 0.0, 0.8333, 0.1669], ["Si", 0.0, 0.3333, 0.1669], ["C", 1.0, 0.5, 0.1807], ["C", 0.1667, 0.8333, 0.1807], ["C", 0.0, 0.0, 0.1807], ["C", 0.1667, 0.3333, 0.1807], ["C", 0.3333, 0.6667, 0.1807], ["C", 0.3333, 0.1667, 0.1807], ["C", 0.5, 0.5, 0.1807], ["C", 0.6667, 0.8333, 0.1807], ["C", 0.5, 1.0, 0.1807], ["C", 0.6667, 0.3333, 0.1807], ["C", 0.8333, 0.6667, 0.1807], ["C", 0.8333, 0.1667, 0.1807], ["Si", 1.0, 0.5, 0.2225], ["Si", 0.1667, 0.8333, 0.2225], ["Si", 0.0, 0.0, 0.2225], ["Si", 0.1667, 0.3333, 0.2225], ["Si", 0.3333, 0.6667, 0.2225], ["Si", 0.3333, 0.1667, 0.2225], ["Si", 0.5, 0.5, 0.2225], ["Si", 0.6667, 0.8333, 0.2225], ["Si", 0.5, 1.0, 0.2225], ["Si", 0.6667, 0.3333, 0.2225], ["Si", 0.8333, 0.6667, 0.2225], ["Si", 0.8333, 0.1667, 0.2225], ["C", 0.1667, 0.6667, 0.2364], ["C", 0.3333, 0.0, 0.2364], ["C", 0.1667, 0.1667, 0.2364], ["C", 0.3333, 0.5, 0.2364], ["C", 0.5, 0.8333, 0.2364], ["C", 0.5, 0.3333, 0.2364], ["C", 0.6667, 0.6667, 0.2364], ["C", 0.8333, 0.0, 0.2364], ["C", 0.6667, 0.1667, 0.2364], ["C", 0.8333, 0.5, 0.2364], ["C", 0.0, 0.8333, 0.2364], ["C", 0.0, 0.3333, 0.2364], ["H", 0.1667, 0.6667, 0.2601], ["H", 0.3333, 0.0, 0.2601], ["H", 0.1667, 0.1667, 0.2601], ["H", 0.3333, 0.5, 0.2601], ["H", 0.5, 0.8333, 0.2601], ["H", 0.5, 0.3333, 0.2601], ["H", 0.6667, 0.6667, 0.2601], ["H", 0.8333, 0.0, 0.2601], ["H", 0.6667, 0.1667, 0.2601], ["H", 0.8333, 0.5, 0.2601], ["H", 0.0, 0.8333, 0.2601], ["H", 0.0, 0.3333, 0.2601], ["Ga", 0.3319, 0.8247, 0.9477], ["O", 0.5414, 0.7245, 0.9075], ["O", 0.7891, 0.4349, 0.8587], ["O", 0.5099, 0.493, 0.642], ["Ga", 0.3376, 0.0118, 0.7704], ["Ga", 0.6229, 0.3013, 0.7227], ["O", 0.9321, 0.6721, 0.8144], ["O", 0.4789, 0.9926, 0.9653], ["Hf", 0.8034, 0.1309, 0.7212], ["O", 0.3383, 0.1506, 0.6415], ["O", 0.1371, 0.152, 0.8954], ["O", 0.2722, 0.8509, 0.7385], ["O", 0.6604, 0.182, 0.6912], ["O", 0.1578, 0.1418, 0.6862], ["Ga", 0.6095, 0.3513, 0.8776], ["O", 0.1566, 0.3374, 0.963], ["O", 0.138, 0.5495, 0.7578], ["O", 0.9342, 0.1256, 0.7509], ["O", 0.9867, 0.994, 0.6422], ["Ga", 0.3202, 0.1888, 0.8867], ["O", 0.6316, 0.421, 0.8062], ["O", 0.9973, 0.4963, 0.9637], ["O", 0.4955, 0.3206, 0.6894], ["O", 0.1789, 0.6161, 0.8244], ["Hf", 0.2592, 0.568, 0.7911], ["O", 0.4609, 0.8066, 0.6942], ["O", 0.1751, 0.8806, 0.8552], ["Ga", 0.1337, 0.7585, 0.8253], ["O", 0.1703, 0.843, 0.6404], ["Ga", 0.8214, 0.4746, 0.8186], ["Ga", 0.2543, 0.2881, 0.7763], ["O", 0.4794, 0.3318, 0.9073], ["O", 0.3568, 0.0086, 0.6867], ["O", 0.3362, 0.4946, 0.6933], ["O", 0.6205, 0.9633, 0.7371], ["O", 0.5035, 0.5125, 0.9636], ["Ga", 0.1982, 0.5192, 0.67], ["O", 0.8082, 0.316, 0.7363], ["O", 0.0441, 0.8481, 0.916], ["O", 0.3535, 0.6762, 0.9642], ["O", 0.4799, 0.1204, 0.7406], ["O", 0.8396, 0.6646, 0.9634], ["Hf", 0.5196, 0.1799, 0.9348], ["Ga", 0.6499, 0.5149, 0.669], ["Ga", 0.4971, 0.8407, 0.6554], ["O", 0.2295, 0.2497, 0.7366], ["O", 0.6992, 0.2975, 0.9062], ["Ga", 0.4793, 0.231, 0.8134], ["O", 0.8174, 0.6736, 0.6432], ["O", 0.0021, 0.5979, 0.907], ["O", 0.6726, 0.6814, 0.69], ["O", 0.0209, 0.8356, 0.6884], ["O", 0.5221, 0.6637, 0.7461], ["O", 0.9273, 0.1783, 0.8468], ["Ga", 0.7351, 0.005, 0.9377], ["O", 0.4487, 0.7738, 0.7922], ["Ga", 0.5361, 0.9382, 0.8171], ["Ga", 0.0325, 0.0055, 0.9251], ["Ga", 0.4981, 0.8567, 0.8921], ["O", 0.0493, 0.9209, 0.7431], ["Hf", 0.5958, 0.5479, 0.7737], ["O", 0.3974, 0.4739, 0.7895], ["O", 0.6685, 0.3245, 0.6419], ["O", 0.777, 0.4802, 0.6919], ["O", 0.5915, 0.4296, 0.7429], ["O", 0.6593, 0.84, 0.6415], ["O", 0.0002, 0.0063, 0.9637], ["O", 0.4473, 0.2485, 0.8531], ["O", 0.3308, 0.667, 0.6418], ["Ga", 0.1943, 0.8575, 0.8928], ["Ga", 0.9977, 0.1601, 0.6642], ["O", 0.6599, 0.3127, 0.9646], ["Ga", 0.9405, 0.4609, 0.7612], ["Ga", 0.5055, 0.6651, 0.7067], ["Ga", 0.5021, 0.1643, 0.6648], ["O", 0.1756, 0.873, 0.7916], ["O", 0.9998, 0.4911, 0.6403], ["Ga", 0.0511, 0.0753, 0.7253], ["O", 0.8392, 0.1696, 0.9631], ["O", 0.5139, 0.9102, 0.8553], ["Ga", 0.9839, 0.6798, 0.9404], ["O", 0.8715, 0.0173, 0.911], ["O", 0.1272, 0.3307, 0.7948], ["Hf", 0.8622, 0.3753, 0.6725], ["O", 0.3568, 0.1653, 0.9627], ["O", 0.7465, 0.7601, 0.7788], ["O", 0.1638, 0.8076, 0.9643], ["O", 0.9698, 0.2811, 0.6918], ["Ga", 0.0059, 0.3426, 0.9464], ["O", 0.3269, 0.1752, 0.788], ["O", 0.8791, 0.3664, 0.7974], ["Ga", 0.8494, 0.8286, 0.6724], ["Ga", 0.6202, 0.844, 0.7682], ["Hf", 0.9262, 0.1544, 0.8035], ["Ga", 0.5133, 0.6613, 0.944], ["Ga", 0.3232, 0.313, 0.6999], ["O", 0.7119, 0.9994, 0.7973], ["Ga", 0.9737, 0.1682, 0.8836], ["O", 0.8477, 0.1785, 0.6418], ["O", 0.5075, 0.0052, 0.6398], ["O", 0.8769, 0.0028, 0.6948], ["Hf", 0.0769, 0.7304, 0.7195], ["O", 0.9819, 0.3226, 0.9058], ["O", 0.9341, 0.6317, 0.7516], ["Ga", 0.1882, 0.9825, 0.6669], ["O", 0.1555, 0.3426, 0.6439], ["O", 0.307, 0.784, 0.9088], ["O", 0.9949, 0.0156, 0.8018], ["O", 0.3395, 0.0468, 0.9058], ["Ga", 0.8851, 0.4209, 0.8933], ["O", 0.5961, 0.0193, 0.9173], ["O", 0.0889, 0.5767, 0.6932], ["Ga", 0.4449, 0.9559, 0.7176], ["O", 0.664, 0.8421, 0.9635], ["O", 0.4793, 0.0641, 0.8027], ["Hf", 0.9682, 0.8384, 0.783]]}, "definitions": "The barrier for holes is the channel's valence edge less the insulator's, and that for electrons is the insulator's conduction edge less the channel's. By our own rule, the glass's valence edge passes over one filled level for every 20 anions, which in oxides usually puts it 0.2 to 0.7 eV under the highest, and with nitrogen can put it further. Its conduction edge passes over up to as many empty levels that are spread over fewer than ten atoms.", "run_times": ["r²SCAN and HSE06 on the channel's crystal (8 atoms): 8 s on 16 vCPUs (Intel Xeon).", "melt, quench and vibrations of the glass with PET-MAD, 6 runs (117 atoms): 2,492 to 3,789 s each on 4 vCPUs (AMD EPYC).", "r²SCAN relaxation of the glass in the DFT code, 6 runs (117 atoms): 137 to 521 s each on 16 vCPUs (AMD EPYC, Intel Xeon).", "levels of the glass in the DFT code, once with HSE06 and twice with dielectric-dependent PBE0, 6 runs (117 atoms): 489 to 868 s each on 16 vCPUs (AMD EPYC).", "melt and quench of the insulator on the channel with PET-MAD, 10 runs (284 atoms): 675 to 10,077 s each on 16 vCPUs (AMD EPYC, Intel Xeon).", "r²SCAN relaxation of the stack in the DFT code, 10 runs (380 atoms): 184 to 358 s each on 16 vCPUs (AMD EPYC, Intel Xeon)."]}